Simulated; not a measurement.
{"title": "A matched pair for the selective deposition of HfO₂: HfCl₄, with no inhibitor, on O-covered Mo and on SiO₂", "precursor": "HfCl₄ [hafnium tetrachloride]", "series": ["Selective deposition: HfCl₄ [hafnium tetrachloride], with no inhibitor, on two surfaces. The first is each member in turn, and the second is amorphous SiO₂ with 4.1 OH per nm²", "Selective deposition: each precursor, with no inhibitor, on two surfaces. The first is Mo(110), with half a layer of O in threefold hollows (2×1), and the second is amorphous SiO₂ with 4.1 OH per nm²"], "method": "Plane-wave PAW DFT, on periodic slabs. Learned potentials quenched any glass and proposed the poses and paths, and r²SCAN+rVV10 refined the lowest, so it gives the structures, bond lengths and charges. The other functionals' energies are single points on those structures, with hybrids only where the slab has a gap. A lower pose or path may exist, and only a few sorts of first reaction were searched.", "known_errors": "Such calculations failed our test of whether they predict a measured selectivity. A kinetic rule, which we fixed beforehand, turned their energies into a call of growth on one surface, on the other, or with no selectivity. It was right for 22 of 50 published cases (44%), where always saying “no selectivity” is right for 25. Of the 25 selective cases it got 6 and had 3 backwards, and it called 9 of the other 25 selective. Where all the functionals agreed it was right for 19 of 38. On 24 further cases it got 11, as does that same guess. This tests the slabs, the energies and that rule together, and says nothing of any one energy's accuracy. The simpler comparisons of rates that are given here weren't tested themselves, and neither they nor the methods' agreement should be read as a forecast of whether or where a film grows. Each surface is one small, ideal patch, which is taken to stay as it is. A rate is that of the most reactive site that was found, however scarce, so a face with few such sites can seem as reactive as one with many. Steps, grain boundaries, dirt, later reactions, the precursor's decomposition in the gas and the growth of nuclei are left out, so a ratio of first steps' rates isn't a film's selectivity. This method's transition states missed our check against measurements: r²SCAN+rVV10 put 18 of 19, mostly of small molecules on silicon and metals, lower against the gas than experiments do, and was off by 0.38 eV on average (76% of their mean size, or 3.7 decades in a rate at 250 °C), and rev-vdW-DF2 by 0.30 eV (59%). A second check judged r²SCAN+rVV10's mean errors by pass marks that we fixed beforehand. Its measurements are mostly of small molecules, and its desorptions mostly of weakly bound ones, near 200 K. The 55 free-energy barriers to desorption from metals were 22% off, mostly too high, which passes, but is no better than guessing one value for all (rev-vdW-DF2 was 30% off, mostly too low, and misses). Without Au and Ag r²SCAN+rVV10's error is 32%, which would miss. The 31 on bare oxides and graphite were 18% off, which passes (rev-vdW-DF2 was 29% off, and misses). The 20 prefactors of desorption were 1.5 decades off, mostly too high, which only just passes, but is no better than guessing one value for all. The 16 free-energy barriers to a first reaction on metals were 26% off, mostly too low, which misses (rev-vdW-DF2 was 26% off, mostly too low, and misses). The 14 free-energy barriers to a layer's decomposition on metals were 51% off, mostly too high, which misses, and is no better than guessing one value for all (rev-vdW-DF2 was 50% off, and misses). The worst was four times too high, in a perfect layer that left its fragments no free site, and 3 more layers gave no value. The 10 chances that a precursor reacts at a collision were 4.2 decades off, too high in 8, which misses, and is no better than guessing one value for all (rev-vdW-DF2 was 4.0 decades off, too high in 8, and misses). About half of those references are our estimates from the dose that saturates a face, whereas the calculation is for its best site. The 12 chances that H₂ or CH₄ reacts at a collision with a metal were 1.6 decades off, too high in 12, which passes (rev-vdW-DF2 was 1.0 decades off, too high in 10, and passes). The 43 full layers' densities were 27% off, which misses. On metals the outcome was right for 42 of 43 molecules that react on heating, and 18 of 27 that leave whole, which misses. Another 5 of its slowest cases hadn't ended. No rate was checked for a precursor of Mo, Ru or Hf, on a native oxide, or for any precursor on a layer. The SiO₂ slab isn't in its lowest form. The values here count from the slab as it was prepared, unless they say otherwise.", "definitions": "Energies are electronic ones, in eV, with no zero-point term. A binding energy, a top and a reaction energy count from the surface and the molecule apart, and are negative where they lie lower. A reaction's top is its highest saddle, or what stands in for one, and its products may lie higher still. Its barrier is that top above the whole molecule's bound state, as it's given. No barrier was searched between that state and the gas or a path's start, so the desorption barrier is taken as the binding's size. A reaction's values are those of the site where its path was followed, and its product may lie lower at another. A table of the fastest reaction's rates takes each method's own fastest at each temperature. A star marks what is bound to the surface, and ·H a molecule or ligand that has taken up a hydrogen.", "rates": {"about": "Rates are by transition-state theory, from each named method's energies on r²SCAN+rVV10's structures, with a value for each temperature. The spread is the range of the methods' logarithms. rev-vdW-DF2 and optB88-vdW are close kin, so their agreement shows little. Gases are ideal, with their translation, rigid rotation, symmetry number and spin. Calculated vibrations are r²SCAN+rVV10's harmonic ones, of the whole molecule and of the surface's light atoms that it engages. A small imaginary one counts as real, and any under 50 cm⁻¹ is raised to that. Every site is taken to cover 0.2 nm², to match the calculated one, to ignore its neighbours and to trap each molecule that strikes it while it's empty. Desorption follows from that by detailed balance. “At once” marks a constant over kT/h, about 10¹³ s⁻¹, where this theory fails and no spread is given. A reaction's rate is how fast an unreacted site is converted for good, if that were its only reaction. A product can fall back until its by-product leaves, or until a further step uses it up, which is assumed to take a second. Only the time that a site spends unreacted is counted, so a rate can exceed that step's. A reaction with no barrier, whose product lies below the bound molecule, is taken straight from the gas, with no wait as that molecule, so its rate is an upper limit. The rate includes the wait for a molecule, so it can't exceed the collisions, and methods that all reach that limit may still differ on the barrier. Tunnelling, other conformers and a weakly bound molecule's free gliding are left out, so the spread isn't the whole error. These are single steps on an ideal face, and not rates of growth.", "celsius": [150, 250, 350], "pressures_Pa": {"precursor": 10}}, "surfaces": {"O-covered Mo": {"is": "Mo(110), with half a layer of O in threefold hollows (2×1)", "note": "The pattern of O is borrowed from W(110).", "work_function_eV": {"r²SCAN+rVV10": 5.17}}, "SiO₂": {"is": "amorphous SiO₂ with 4.1 OH per nm²", "note": "This is one patch of 1.5 nm² of one glass, whose sites differ from each other and from other patches'. It has strained small rings, and hollows about 5 Å deep.", "slab's_band_edges_from_the_vacuum_eV": {"r²SCAN+rVV10": {"highest_filled": -8.15, "lowest_empty": -1.93}, "HSE06-D3(BJ)": {"highest_filled": -9.09, "lowest_empty": -1.75}}}}, "precursor_on_the_clean_surfaces": {"O-covered Mo": {"cell": "1.12 nm², 72 atoms before the gas, 3×3 k-points and 540 eV", "whole_molecule": {"held_by": "2 bonds between its Hf and the face's O, 3 bonds between its Cl and the face's Mo and 2 bonds between its Hf and the face's Mo", "shortest_distances_Å": {"its Hf to the face's O": 2.16, "its Cl to the face's Mo": 2.61, "its Hf to the face's Mo": 3.17}, "its_most_stretched_bond": "Hf–Cl, by 12%", "bader_charge_of_the_bound_molecule_e": 0.05, "binding_energy_eV": {"r²SCAN+rVV10": -2.45, "rev-vdW-DF2": -2.05, "optB88-vdW": -2.2, "spread": "0.40 eV (16%)"}, "vibrations": "calculated", "desorption": {"log10_prefactor_per_second_at_250_C": 16.8, "log10_rate_constant_per_second": {"r²SCAN+rVV10": [-11.1, -5.8, -2.2], "rev-vdW-DF2": [-6.4, -2.0, 1.0], "optB88-vdW": [-8.1, -3.3, -0.1], "spread": [4.7, 3.8, 3.2]}}}, "fastest_reaction_by_r²SCAN+rVV10_at_250_C": {"equation": "HfCl₄ → HfCl₃* + Cl*", "doubts": ["Some of these results are doubtful; see the notes after them."], "sort": "scission of its Hf–Cl bond", "bader_charge_of_the_gas's_atoms_at_its_end_e": -0.02, "reaction_energy_eV": {"r²SCAN+rVV10": -2.81, "rev-vdW-DF2": -2.34, "optB88-vdW": -2.35, "spread": "0.47 eV (17%)"}, "vibrations": "calculated", "notes_on_the_results": {"doubts": ["No barrier was found on the path to its product, so its rate is an upper limit."]}}, "log10_rate_of_the_fastest_reaction_per_site_per_second": {"r²SCAN+rVV10": [4.2, 4.1, 4.1], "rev-vdW-DF2": [4.2, 4.1, 4.0], "optB88-vdW": [4.2, 4.1, 4.0], "spread": [0.0, 0.0, 0.1]}}, "SiO₂": {"cell": "1.45 nm², 101 atoms before the gas, 1×1 k-points and 540 eV", "whole_molecule": {"held_by": "2 bonds between its Hf and the face's O and 2 hydrogen bonds between its Cl and the face's H", "shortest_distances_Å": {"its Hf to the face's O": 2.32, "its Cl to the face's H": 2.36}, "its_most_stretched_bond": "Hf–Cl, by 6%", "bader_charge_of_the_bound_molecule_e": -0.04, "binding_energy_eV": {"r²SCAN+rVV10": -1.32, "rev-vdW-DF2": -1.03, "optB88-vdW": -1.28, "HSE06-D3(BJ)": -1.36, "ωB97M-V": -1.44, "spread": "0.41 eV (31%)"}, "vibrations": "calculated", "desorption": {"log10_prefactor_per_second_at_250_C": 17.4, "log10_rate_constant_per_second": {"r²SCAN+rVV10": [3.0, 5.7, 7.6], "rev-vdW-DF2": [6.4, 8.5, 9.9], "optB88-vdW": [3.5, 6.2, 8.0], "HSE06-D3(BJ)": [2.5, 5.4, 7.3], "ωB97M-V": [1.6, 4.6, 6.7], "spread": [4.8, 3.9, 3.2]}}}, "fastest_reaction_by_r²SCAN+rVV10_at_250_C": {"equation": "O–H* + HfCl₄ → O–HfCl₃* + HCl", "sort": "exchange of its Cl with the face's O–H", "lengths_at_its_top_Å": {"O–H, parting": 1.39, "H–Cl, forming": 1.43, "Hf–O, forming": 2.1}, "barrier_eV": {"r²SCAN+rVV10": 0.59, "rev-vdW-DF2": 0.57, "optB88-vdW": 0.59, "HSE06-D3(BJ)": 0.63, "ωB97M-V": 0.72, "spread": "0.15 eV (25%)"}, "top_eV": {"r²SCAN+rVV10": -0.73, "rev-vdW-DF2": -0.47, "optB88-vdW": -0.69, "HSE06-D3(BJ)": -0.73, "ωB97M-V": -0.72, "spread": "0.26 eV (36%)"}, "reaction_energy_with_the_by_product_in_the_gas_eV": {"r²SCAN+rVV10": -0.56, "rev-vdW-DF2": -0.43, "optB88-vdW": -0.59, "HSE06-D3(BJ)": -0.66, "ωB97M-V": -0.67, "spread": "0.24 eV (43%)"}, "desorption_barrier_of_the_by_product_eV": {"r²SCAN+rVV10": 0.5, "rev-vdW-DF2": 0.4, "optB88-vdW": 0.49, "HSE06-D3(BJ)": 0.43, "ωB97M-V": 0.49, "spread": "0.10 eV (20%)"}, "vibrations": "calculated", "log10_prefactor_per_second_at_250_C": 12.5}, "log10_rate_of_the_fastest_reaction_per_site_per_second": {"r²SCAN+rVV10": [4.2, 4.1, 4.0], "rev-vdW-DF2": [4.1, 3.7, 3.1], "optB88-vdW": [4.2, 4.1, 4.0], "HSE06-D3(BJ)": [4.2, 4.1, 4.0], "ωB97M-V": [4.1, 4.1, 4.0], "spread": [0.1, 0.4, 0.9]}}}, "comparison": {"about": "These are calculated steps on ideal slabs, and no forecast of whether or where a film grows, even where the methods agree. A rule that we built on such steps called 22 of 50 published cases of selective deposition rightly (44%), where always saying “no selectivity” gets 25. What follows comes from the same states as the rates above. The precursor's uptake is how often an empty site gains it for at least a second. Where the bound molecule stays that long, every collision is assumed to count, less any that a calculated saddle before that state turns back. Otherwise it's the collisions times the chance of its likeliest reaction that leaves its central atom there. It has a range where a product can fall back or carry that atom off, or where the whole molecule, if it ignored its neighbours, would fill most sites but leaves within a second, as the further step that uses that state up takes a second or no time. Where r²SCAN+rVV10 has a by-product leave within that second, its calculated exit is the further step, and gives no range.", "log10_of_the_precursor's_uptake_on_O-covered Mo_over_that_on_SiO₂": {"r²SCAN+rVV10": [0.0, 0.0, 0.0], "rev-vdW-DF2": [0.1, 0.4, 0.9], "optB88-vdW": [0.0, 0.0, 0.1], "spread": [0.1, 0.4, 0.9]}, "at_250_C": "By r²SCAN+rVV10, on O-covered Mo the precursor binds by 2.4 eV and stays, and is assumed to be taken up at every collision, which is an upper limit, as any barrier on its way in is left out. On SiO₂ the precursor is taken up by reacting (O–H* + HfCl₄ → O–HfCl₃* + HCl), at about 10^4 s⁻¹. Its calculated uptake is within tenfold on the two by all 3 methods. It's over 1 s⁻¹ on both by all 3 methods."}, "run_times": {"about": "Measured hours of all the calculations that this pair draws on, most of which other records share. A card is a GPU.", "programs": ["dft", "dft", "PET-MAD-S 1.6.0", "simple-dftd3 1.7"], "r²SCAN+rVV10": {"core_hours": 114.71}, "rev-vdW-DF2": {"core_hours": 8.31}, "optB88-vdW": {"core_hours": 11.25}, "HSE06-D3(BJ)": {"core_hours": 0.09, "card_hours": 0.02}, "ωB97M-V": {"core_hours": 0.2, "card_hours": 0.05}, "searches, and other runs": {"core_hours": 48.01, "card_hours": 0.03}}}